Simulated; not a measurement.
{"formula": "Sr3MnSn2O9", "space_group": "P-3m1", "property": "effective masses", "method": {"name": "r²SCAN+U without spin–orbit coupling or phonons, as the bare bands' conductivity masses, averaged over each edge's carriers at 300 K", "program": "The DFT code and BoltzTraP2 26.3.1", "known_error": "We have no test on magnets, whose masses depend strongly on the functional and the U."}, "notes": ["A carrier's mass is the harmonic mean over directions.", "The distance to the next band is the least at one k-point, among the states within 0.1 eV of the edge.", "The masses are averaged over magnetic domains.", "The moments are held in their order, which a real crystal may have lost at 300 K. Another order, even of nearly the same energy, can halve or double a heavy mass.", "These masses can depend strongly on the U, and with the same U two codes differed by a quarter in one of our tests. Real carriers in such a crystal may hop as small polarons, which are left out.", "The remaining notes are on the crystal's structure and ground state.", "In our tests on oxides, the gap in r²SCAN with a U missed measured ones by 0.5 eV on average, and was about as often too wide as too narrow.", "r²SCAN+U can choose the wrong magnetic order, or give one to a crystal that really has none."], "caution": "Some of these results are doubtful; see the notes after them.", "values": {"electron_mass_mₑ": 0.62, "electron_masses_by_direction_mₑ": {"in the ab plane": 0.6, "along c": 0.66}, "electron_density_of_states_mass_mₑ": 0.64, "effective_density_of_conduction_states_at_300_K_per_cm3": 1.3e+19, "distance_to_the_next_conduction_band_of_its_spin_eV": 0.51, "hole_mass_mₑ": 2.0, "hole_masses_by_direction_mₑ": {"in the ab plane": 2.0, "along c": 2.0}, "hole_density_of_states_mass_mₑ": 4.9, "effective_density_of_valence_states_at_300_K_per_cm3": 2.7e+20, "distance_to_the_next_valence_band_of_its_spin_eV": 0.0}, "structure": {"cell": {"a": 5.617, "c": 6.883}, "sites": [["Sr", "1a", 0, 0, 0], ["Sr", "2d", "1/3", "2/3", 0.3381], ["Mn", "1b", 0, 0, 0.5], ["Sn", "2d", "1/3", "2/3", 0.8263], ["O", "3e", 0.5, 0, 0], ["O", "6i", 0.1606, 0.8394, 0.6588]], "relaxed_in": "r²SCAN+U (U = 1.7 eV on Mn)", "starting_structure": "a calculated one from the Alexandria database"}, "ground_state": {"method": "r²SCAN+U", "program": "dft", "energy_above_hull_meV_per_atom": 42, "magnetic_order": "antiferromagnetic"}, "notes_on_the_results": {"notes": ["The gap of these bands, 1.53 eV, is well under HSE06's, 2.58, but HSE06 can overstate the gaps of such compounds, so either may be the nearer.", "The magnetic cell is twice as large as the crystal's primitive cell. That folds the bands, so the next band can be the same one, brought from another wavevector."]}, "run_times": {"this_property": ["r²SCAN+U single point with band energies, 6 runs (30 atoms, 144 k-points, spin-polarised): from 52 s (bands at 46 k-points) to 2.6 min (bands at 320 k-points) on 16 vCPUs (AMD EPYC), summing to 10 min.", "BoltzTraP2, band interpolation and Boltzmann transport (30 atoms, 14 bands, 709 irreducible k-points): 39 s on 4 vCPUs (AMD EPYC).", "Together these used 2.8 vCPU-hours."]}}